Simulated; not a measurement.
{"formula": "MgZr2Co2", "space_group": "P4/mbm", "property": "magnetic moments under pressure", "method": {"name": "r²SCAN, from cells of slightly less and more volume with the shape and atoms relaxed, at 0 K", "program": "dft", "known_error": "In our tests of r²SCAN on three strongly magnetic metals, the net moment's fall with pressure was within 12% of the measured one in two of them, but three times too small in YFe₂, and in 29 crystals whose d ln m/d ln V was 1 or more, another meta-GGA found no magnetic order in half, and typically differed by a factor of two in the rest."}, "notes": ["The remaining notes are on the crystal's structure and ground state.", "r²SCAN puts the magnetic metals Cr, Fe and Co too low in energy beside many of their compounds, so one that has been made can seem unstable, most of all where that element is among its competing phases.", "r²SCAN can give a metal moments that are too large, or that the real one lacks, and can choose the wrong order."], "caution": "Some of these results are doubtful; see the notes after them.", "structure": {"cell": {"a": 7.324, "c": 3.201}, "sites": [["Mg", "2a", 0, 0, 0], ["Zr", "4h", 0.1615, 0.6615, 0.5], ["Co", "4g", 0.3677, 0.8677, 0]], "relaxed_in": "r²SCAN", "starting_structure": "a calculated one from the Open Quantum Materials Database"}, "values": {"log_moment_slope_with_log_volume": null, "hydrostatic_bulk_modulus_GPa": null}, "ground_state": {"method": "r²SCAN", "program": "dft", "energy_above_hull_meV_per_atom": 112, "magnetic_order": "antiferromagnetic"}, "notes_on_the_results": {"notes": ["The moments end in another state, even with no strain, so the numbers that follow may be far off, and don't count as results. With 2% less and more volume (steps of 0.02 in ln V), and the shape and atoms relaxed, in the same magnetic order, the pressure changes by +2.09 and −1.93 GPa, which is a bulk modulus of 101 GPa. Each 1% of volume changes a by 0.32% and c by 0.37%. The integral of the spin density's size, which is 0.70 μB per atom, changes by −3.85% when squeezed and by +3.45% when stretched, so d ln m/d ln V is 1.82.", "Its elastic constants didn't settle whether the structure is mechanically stable, and these results are for it with its symmetry kept."]}, "run_times": {"this_property": ["r²SCAN relaxation in a fixed cell, 5 runs (10 atoms, 500 k-points, spin-polarised): from 23 s (1 step) to 87 s (9 steps) on 16 vCPUs (AMD EPYC), summing to 4.8 min."]}}